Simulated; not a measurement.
{"formula": "MgZnSe2", "space_group": "P3m1", "property": "lattice thermal conductivity", "of": {"temperature_K": 300}, "method": {"name": "harmonic phonons by finite displacements in r²SCAN", "program": "Our DFT code for the forces and phonopy 4.13 for the interpolation, with our own scripts for the force constants and sums", "known_error": "In our tests of r²SCAN, 11 of 136 crystals with a measured structure had an imaginary mode, and in 7 crystals whose lowest mode was at 20i to 73i cm⁻¹, VASP's lay within 9 cm⁻¹ of it."}, "notes": ["The remaining notes are on the crystal's structure and ground state.", "The gap in r²SCAN is typically 20 to 30% too narrow, by our tests."], "caution": "Some of these results are doubtful; see the notes after them.", "values": {"conductivity_W_per_m_K": null}, "structure": {"cell": {"a": 3.982, "c": 6.545}, "sites": [["Mg", "1a", 0, 0, 0], ["Zn", "1b", "1/3", "2/3", 0.4677], ["Se", "1b", "1/3", "2/3", 0.8312], ["Se", "1c", "2/3", "1/3", 0.311]], "relaxed_in": "r²SCAN", "starting_structure": "a calculated one from the Alexandria database"}, "ground_state": {"method": "r²SCAN", "program": "our DFT code", "energy_above_hull_meV_per_atom": 95, "magnetic_order": "none"}, "notes_on_the_results": {"notes": ["No conductivity was calculated, since the Boltzmann equation needs every phonon to be real.", "There are imaginary modes at 1 of the 8 wavevectors that were calculated. The lowest calculated mode is 26i cm⁻¹ at A. It has 74% of its kinetic energy on Se and 20% on Mg, and moves the atoms mostly perpendicular to c. Mg moves furthest. So the crystal would distort at 0 K, unless zero-point motion prevents it. Heat can make such a structure stable, which harmonic phonons can't show.", "The remaining notes are on the crystal's structure and ground state.", "Another structure of this formula, one from Alexandria in space group Pna2_1, lies 82 meV per atom below the crystal."]}, "run_times": {"this_property": ["Our DFT code, r²SCAN single point, 29 runs: from 8 s (4 atoms, 288 k-points) to 33 s (8 atoms, 144 k-points) on 4 vCPUs (AMD EPYC), summing to 11 min.", "Our DFT code, r²SCAN single point, 30 runs (16 atoms, 72 k-points): 10 to 23 s each on 16 vCPUs (AMD EPYC), summing to 8.4 min.", "Our DFT code, r²SCAN DFPT permittivity and Born charges with their ground state (4 atoms, 196 k-points, 405-point k-mesh for the density and further k-points of its own for the field's response): 35 s on 4 vCPUs (AMD EPYC).", "phonopy, phonon spectrum and thermal properties from given force constants (4 atoms): 2 s on 4 vCPUs (AMD EPYC).", "phonopy, phonon density of states from given force constants (4 atoms): 2 s on 4 vCPUs (AMD EPYC).", "Together these used 3.1 vCPU-hours."]}}